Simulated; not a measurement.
{"formula": "ScCoIrAl", "space_group": "F-43m", "property": "Bader charges", "method": {"name": "r²SCAN, with Bader's analysis of the density", "program": "our DFT code", "known_error": "In our tests on over 100 crystals, our DFT code's and VASP's mean charges of an element differed by 0.01 e in the median, and by about 0.3 e at most, in perchlorates, where our DFT code's match a calculation with all the electrons."}, "notes": ["A Bader charge is not an oxidation state: in a salt it's usually smaller, and in an alloy it also counts how the atoms share the space.", "Our own script averages the atoms' charges, and gives any maximum of the density on a bond between two like atoms of a non-metal or metalloid to those atoms.", "Electrons between the atoms, as in an electride, count as an atom's unless the density has a maximum there.", "The values leave out spin–orbit coupling.", "The remaining notes are on the crystal's structure and ground state.", "r²SCAN puts the magnetic metals Cr, Fe and Co too low in energy beside many of their compounds, so one that has been made can seem unstable, most of all where that element is among its competing phases.", "r²SCAN can give a metal moments that are too large, or that the real one lacks, and can choose the wrong order."], "caution": "The crystal's structure or ground state is in some doubt; see the notes after the results.", "structure": {"cell": {"a": 6.114}, "sites": [["Sc", "4a", 0, 0, 0], ["Co", "4c", 0.25, 0.25, 0.25], ["Ir", "4d", 0.75, 0.75, 0.75], ["Al", "4b", 0.5, 0.5, 0.5]], "relaxed_in": "r²SCAN", "starting_structure": "a calculated one from the Open Quantum Materials Database"}, "values": {"mean_charges_e": {"Sc": 1.54, "Co": -0.67, "Ir": -2.69, "Al": 1.82}, "mean_basin_volumes_Å3": {"Sc": 9.1, "Co": 15.2, "Ir": 26.4, "Al": 6.5}}, "ground_state": {"method": "r²SCAN", "program": "our DFT code", "energy_above_hull_meV_per_atom": 51, "magnetic_order": "antiferromagnetic"}, "notes_on_the_results": {"notes": ["The remaining notes are on the crystal's structure and ground state.", "In its magnetic order, a distortion strains the crystal by up to 0.2%, which is averaged out in the structure that is given."]}, "run_times": {"this_property": ["Our DFT code, r²SCAN single point with Bader charges (8 atoms, 864 k-points, spin-polarised): 36 s on 16 vCPUs (AMD EPYC)."]}}